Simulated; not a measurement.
{"formula": "MnS", "space_group": "Fm-3m", "property": "infrared spectrum", "method": {"name": "r²SCAN, from the harmonic vibrations at Γ and the Born charges, with those charges from Berry phases, and with the electronic permittivity in HSE06", "program": "dft", "known_error": "In our tests of r²SCAN on 200 measured infrared and Raman lines of 41 crystals, half of the frequencies were within 1.6% and nine in ten within 7%, soft ones worst, but no intensity was compared with a measurement; none of those tests was on a magnet."}, "notes": ["By symmetry, the optical modes are T1u, seen in infrared spectra alone.", "The magnetic order has less symmetry than the atoms, and the modes are averaged over its domains, so any splitting that it causes is left out.", "The lines are at their harmonic, transverse frequencies. Stability away from Γ wasn't calculated. Intensities are areas, averaged over directions and for a mole of the formula as it's written. A relative one has the largest as 100. Only the main shares of the kinetic energy are given.", "The remaining notes are on the crystal's structure and ground state.", "A real form can lie above another if it is made at high pressure or temperature. DFT can also misrank two forms, as r²SCAN puts rutile above anatase, and hcp Co above bcc.", "The competing phase MnS in space group F-43m has its ions in tetrahedra, and isn't the usual form, which is rock salt.", "r²SCAN can choose the wrong magnetic order, or give one to a crystal that really has none."], "caution": "Some of these results are doubtful; see the notes after them.", "values": {"infrared_active_lines": 1, "strongest_line_cm-1": 177, "its_intensity_km_per_mol": 1000, "total_intensity_km_per_mol": 1000, "highest_polar_longitudinal_frequency_cm-1": 318, "lines": [{"frequency_cm-1": 177, "symmetry": "T1u", "relative_intensity": 100, "raman_active": false, "kinetic_energy": "S 63%, Mn 37%"}]}, "structure": {"cell": {"a": 5.168}, "sites": [["Mn", "4a", 0, 0, 0], ["S", "4b", 0.5, 0.5, 0.5]], "relaxed_in": "r²SCAN", "starting_structure": "a measured one from the Crystallography Open Database"}, "ground_state": {"method": "r²SCAN", "program": "dft", "energy_above_hull_meV_per_atom": 45, "magnetic_order": "antiferromagnetic"}, "notes_on_the_results": {"notes": ["The field's k-mesh was a little too coarse. So HSE06's response is corrected by half of the change that PBEsol+U shows from that mesh to a converged one, since HSE06's electronic permittivity changed by about that share in our tests. Uncorrected, the mean electronic permittivity is 6.84. In our tests HSE06's electronic permittivity was 5% below the measured one in MnO, and 7 to 25% below PBEsol+U's in four oxides.", "The Born charges, as means over directions and each element's atoms, are 2.63 for Mn and −2.63 for S. A flat surface's strongest phonon polariton, at which the permittivity is −1, lies at 304 cm⁻¹.", "The remaining notes are on the crystal's structure and ground state.", "The crystal lies 45 meV per atom above another structure of this formula, a measured one (COD 9008854) in space group F-43m.", "In its magnetic order, a distortion strains the crystal by up to 0.4%, which is averaged out in the structure that is given.", "Without a U, the gap in r²SCAN of a compound with moments on an open d shell can be several times too narrow."]}, "run_times": {"this_property": ["r²SCAN finite-difference Γ-point phonons with their ground state (4 atoms, 242 k-points, spin-polarised): 24 s on 16 vCPUs (AMD EPYC).", "r²SCAN single point with Berry-phase polarisation, 3 runs (4 atoms, 8×8×8 k-mesh, spin-polarised): 20 to 48 s each on 4 vCPUs (AMD EPYC), summing to 1.9 min.", "HSE06 single point (4 atoms, 64 k-points, spin-polarised): 9 s on 16 vCPUs (AMD EPYC).", "HSE06 DFPT permittivity and Born charges with their ground state (4 atoms, 64 k-points, spin-polarised): 86 s on 16 vCPUs (AMD EPYC).", "PBEsol+U single point, 2 runs (4 atoms, spin-polarised): 5 s (196 k-points) and 7 s (500 k-points) on 4 vCPUs (AMD EPYC).", "PBEsol+U single point with band energies, 2 runs (4 atoms, 500 k-points, spin-polarised): 7 s (bands at 8 k-points) and 9 s (bands at 99 k-points) on 4 vCPUs (AMD EPYC).", "PBEsol+U DFPT permittivity and Born charges with their ground state (4 atoms, 64 k-points, spin-polarised): 12 s on 4 vCPUs (AMD EPYC).", "PBEsol+U DFPT permittivity and Born charges with their ground state (4 atoms, 242 k-points, 1,936-point k-mesh for the field's response in a reduced basis, 3,872-point k-mesh for the sum of the electric susceptibility, spin-polarised): 1.7 min on 16 vCPUs (AMD EPYC).", "Together these used 69 vCPU-minutes."]}}